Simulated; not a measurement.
{"formula": "ScCo2Zn", "space_group": "Cmcm", "property": "magnetic ground state among collinear orders", "method": {"name": "r²SCAN", "program": "dft", "known_error": "On metals of V to Ni other than oxides and halides in our tests, it told rightly whether a magnet has a net moment or is an antiferromagnet in 82 of 96, made strong magnets' net moments 14% too large on average, and gave moments to 13 of 22 that have no magnetic order. Its competing phases and elements may have used any of our builds. Put on one zero, their energies agreed within 0.13 meV per atom in nine of ten, but about one magnetic run in fifty ended in another state."}, "notes": ["The moments are spins alone, and a site's is that within a sphere whose radius is about 0.4 of its atom's shortest bond.", "r²SCAN puts the magnetic metals Cr, Fe and Co too low in energy beside many of their compounds, so one that has been made can seem unstable, most of all where that element is among its competing phases.", "Plain r²SCAN's moments in the antiferromagnetic metals that we tested were about right where the measured ones are large, but 1 to 2 μB too high where those are about 2 μB or less. Plain r²SCAN also gives moments, small or large, to many metals that have no magnetic order."], "caution": "Some of these results are doubtful; see the notes after them.", "values": {"magnetic_order": "antiferromagnetic", "kind_of_order_is_decided_in_this_method": true, "net_moment_μB_per_formula_unit": 0.0, "site_moments_μB": {"Sc": [0.05, -0.05], "Co": [1.44, -1.44], "Zn": [0.04, -0.04]}, "list_of_orders": [{"order": "the ground state's order (spins opposed in none of the Co–Co pairs at 2.34 Å, none at 2.59 Å, all at 3.17 Å and half at 3.88 Å)", "energy_meV_per_magnetic_atom": -11.6}, {"order": "spins opposed in none of the Co–Co pairs at 2.34 Å, none at 2.59 Å, none at 3.17 Å and all at 3.88 Å", "energy_meV_per_magnetic_atom": -0.9}, {"order": "parallel spins", "energy_meV_per_magnetic_atom": 0}, {"order": "spins opposed in none of the Co–Co pairs at 2.34 Å, 1/4 at 2.59 Å, none at 3.17 Å and 3/4 at 3.88 Å", "energy_meV_per_magnetic_atom": 46}, {"order": "spins opposed in all of the Co–Co pairs at 2.34 Å, none at 2.59 Å, all at 3.17 Å and all at 3.88 Å", "energy_meV_per_magnetic_atom": 80}]}, "structure": {"cell": {"a": 5.512, "b": 9.224, "c": 4.335}, "sites": [["Sc", "4c", 0, 0.1475, 0.25], ["Co", "8g", 0.2144, 0.421, 0.25], ["Zn", "4c", 0, 0.667, 0.25]], "relaxed_in": "r²SCAN", "starting_structure": "a calculated one from the Open Quantum Materials Database"}, "ground_state": {"method": "r²SCAN", "program": "dft", "energy_above_hull_meV_per_atom": 127}, "notes_on_the_results": {"notes": ["By their coarse meshes of k-points, the list's energies can be several meV off.", "Spins are parallel out to 2.61 Å, and opposed in all of the Co–Co pairs at 3.15 Å and in none at 3.52 Å.", "This is the lowest state found from 23 collinear starts. The list's distances and energies, per Co, are from rougher runs with fewer k-points, on the structure relaxed from parallel spins. With the two compared states relaxed and with the full k-points, this state lies 15.6 meV per Co below parallel spins. The list leaves out further states, from +74 up.", "In its magnetic order, a distortion strains the crystal by up to 1.7% and shifts atoms by up to 0.04 Å, which is averaged out in the structure that is given."]}}